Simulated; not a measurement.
{"film": "amorphous In–Zn oxide (In:Zn = 1:1)", "defect": "one added H", "method": "Plane-wave PAW DFT in VASP 6.6.1, with the potentials In_d, Ga_d_GW, Zn, O and H, at 450 eV, in a periodic amorphous cell of about 72 metal atoms, made self-consistent at the one k-point (¼, ¼, ¼). Each run begins with a rough one in PBEsol, which in a charged cell gives a BRMIX warning, as it starts from neutral atoms. Every run is a single point at a structure that r²SCAN relaxed in our DFT code, in a cell that a learned potential had quenched. A defect's structure is a minimum from a search about one site. It needn't be the lowest there, nor its charge the stable one. The cell has one defect for about 100 O, and a uniform background cancels any charge. Its O are matched to the perfect film's by the least movement, which also names any vacant site, and a distance from the defect is from the nearest of that site and its H. r²SCAN and LAK are meta-GGAs, and HSE06 is a screened hybrid. A shift is a core electron's binding energy, as XPS sees it, less its element's mean in the perfect cell. An initial-state shift has no hole, and is that of the depth of r²SCAN's 1s level, for the metals too. A shift with the hole comes from the cost in total energy of taking an electron from one atom's O 1s, In 3d, Ga 2p or Zn 2p shell and out of the cell, while the valence electrons relax, without spin, and the atoms and the other core electrons are held. That cost less the 1s level's depth is set against its mean over eight O, or two atoms of that metal, drawn at random from the perfect cell, and the difference is added to the initial-state shift. A defect's cell is aligned with the perfect one on the levels of the half of the atoms that lie furthest from the defect. The atoms described are any hydroxyl's O, the nearest metal to any H on metal and, where electrons are trapped, the nearby metal or pair of metals whose spheres gain most s electrons in r²SCAN. Beside an H, those must also match the metals that hold the electrons in our DFT code. If that leaves no O or no metal, the most changed one is added, which is that within 4 Å whose 1s level the defect moves most, up or down. In, Ga and Zn count as bonded to O within 2.65, 2.35 and 2.5 Å, and to H within 2.45, 2.2 and 2.25, and H to O within 1.3. Sites with no such form, which can be most of them, give no value. Two sites that lead to one form count once, and a quantity is over those that have it in all its methods.", "film's_making": "The film is modelled by 7 cubic, periodic and stoichiometric cells of 162 atoms, with no surface and no hydrogen of their own. A learned potential cooled each from a melt, at 10 K/ps from 1,900 to 700 K, at no pressure. 5 more of this film's cells were dropped for beginning to crystallise. r²SCAN relaxed the cells to zero pressure, though a cube keeps a shear stress of about 1 GPa, and aged them: it put a vacancy (neutral, and +2) or a proton at each O, or a hydride beside each metal atom, relaxed, undid that and relaxed again, and kept any form that was over 0.04 eV lower with no O–O or metal–metal bond. A wider search can still find lower ones. A sputtered or ALD film isn't made so, and its structure may differ.", "known_errors": "An initial-state shift can have the wrong sign beside a defect: in our first 450 or so defects, r²SCAN's hole added 0.4 to 1.0 eV at a hydroxyl, and took 0.3 to 1.0 eV from a metal with trapped electrons, 0.2 ± 0.1 from a hydride's metal and 0.1 ± 0.2 from an O beside a vacancy. Beside a charged defect that was alone, with no free carriers, the shifts would be roughly 0.2 eV higher for each positive charge and lower for each negative one, which can be 100% of them, and that isn't added. The few drawn atoms leave the zero of the shifts with a hole unsure by about 0.04 eV, or 8% of a shift of 0.5 eV. In five defects' cells, a cutoff of 600 eV or four k-points moved r²SCAN's shifts by at most 0.01 eV, or 2% of their mean size. Between gases, such shifts were within about 5% of those of PySCF with all electrons, though each metal had only two or three gases. No larger cell was tried, and no second code has repeated a film.", "lab_check": "Against hydroxyls' measured O 1s shifts in eight crystalline hydroxides and oxyhydroxides, r²SCAN's were 14% (0.16 eV) off on average, mostly too small, which passes our bar of 25%. LAK's and HSE06's were 12% off. In amorphous InGaZnO₄, ZnGa₂O₄ and ZnAl₂O₄, seven separations of O 1s from a metal's line, less the same in that metal's own oxide, were 92% (0.23 eV) off in r²SCAN, which misses that bar, though the sources themselves scatter by 0.1 to 0.3 eV. The shifts of metal–metal bonds in GaSe and InSe had the right sign and were 33% too small, but are too few for a test. No shift at a vacancy or a hydride was checked.", "summary_of": "XPS shifts", "density_g/cm³": 6.32, "cells": 7, "the In 3d shift of a metal with a share of the trapped electrons at charge −1 (with two electrons trapped on metals), with the hole, in eV": {"values": 38, "how_many_of_those_are_of_a_form_that": {"leaves a lasting rearrangement of the film": 22, "is of a sort that in HSE06 is almost never as stable as charge +1, except in Ga-rich films with no In": 38, "is shallow in r²SCAN, and may ionise in a larger cell": 31, "lies over another that a wider search found at its site": 7, "relaxes to another structure in HSE06": 2}, "mean": {"r²SCAN": -0.37, "LAK": -0.41, "HSE06": -0.46}, "standard_deviation": {"r²SCAN": 0.27, "LAK": 0.28, "HSE06": 0.31}, "least": {"r²SCAN": -0.98, "LAK": -1.06, "HSE06": -1.18}, "most": {"r²SCAN": 0.06, "LAK": 0.04, "HSE06": 0.04}, "mean_by_the_atom's_neighbours,_or_for_a_hydroxyl's_H_by_its_O's": {"3 O (12 values)": {"r²SCAN": -0.41, "LAK": -0.45, "HSE06": -0.49}, "4 O (19 values)": {"r²SCAN": -0.35, "LAK": -0.39, "HSE06": -0.43}, "5 O (7 values)": {"r²SCAN": -0.34, "LAK": -0.38, "HSE06": -0.46}}}, "the In 3d shift of the most changed metal within 4 Å at charge +1, with the hole, in eV": {"values": 14, "how_many_of_those_are_of_a_form_that": {"leaves a lasting rearrangement of the film": 7, "lies over another that a wider search found at its site": 1}, "mean": {"r²SCAN": 0.22, "LAK": 0.23, "HSE06": 0.23}, "standard_deviation": {"r²SCAN": 0.15, "LAK": 0.15, "HSE06": 0.16}, "least": {"r²SCAN": 0.01, "LAK": 0.0, "HSE06": -0.01}, "most": {"r²SCAN": 0.49, "LAK": 0.49, "HSE06": 0.5}, "mean_by_the_atom's_neighbours,_or_for_a_hydroxyl's_H_by_its_O's": {"5 O (5 values)": {"r²SCAN": 0.19, "LAK": 0.18, "HSE06": 0.19}, "6 O (8 values)": {"r²SCAN": 0.21, "LAK": 0.23, "HSE06": 0.22}}}, "the In 3d shift of the nearest metal to an H on metal at charge −1, with the hole, in eV": {"values": 11, "how_many_of_those_are_of_a_form_that": {"is of a sort that usually isn't the lowest at this charge": 11, "leaves a lasting rearrangement of the film": 2, "lies over another that a wider search found at its site": 1, "relaxes to another structure in HSE06": 1}, "mean": {"r²SCAN": -0.14, "LAK": -0.16, "HSE06": -0.17}, "standard_deviation": {"r²SCAN": 0.27, "LAK": 0.28, "HSE06": 0.3}, "least": {"r²SCAN": -0.43, "LAK": -0.47, "HSE06": -0.49}, "most": {"r²SCAN": 0.41, "LAK": 0.43, "HSE06": 0.44}, "mean_by_the_atom's_neighbours,_or_for_a_hydroxyl's_H_by_its_O's": {"4 O and 1 H (5 values)": {"r²SCAN": -0.16, "LAK": -0.19, "HSE06": -0.19}, "5 O and 1 H (5 values)": {"r²SCAN": -0.23, "LAK": -0.25, "HSE06": -0.26}}}, "the O 1s shift of a hydroxyl's O at charge +1, with the hole, in eV": {"values": 28, "how_many_of_those_are_of_a_form_that": {"leaves a lasting rearrangement of the film": 11, "relaxes to another structure in HSE06": 1, "lies over another that a wider search found at its site": 1}, "mean": {"r²SCAN": 1.51, "LAK": 1.65, "HSE06": 1.53}, "standard_deviation": {"r²SCAN": 0.39, "LAK": 0.4, "HSE06": 0.4}, "least": {"r²SCAN": 0.65, "LAK": 0.75, "HSE06": 0.64}, "most": {"r²SCAN": 2.15, "LAK": 2.34, "HSE06": 2.2}, "mean_by_the_atom's_neighbours,_or_for_a_hydroxyl's_H_by_its_O's": {"In2Zn (9 values)": {"r²SCAN": 1.34, "LAK": 1.49, "HSE06": 1.36}, "In3 (8 values)": {"r²SCAN": 1.54, "LAK": 1.71, "HSE06": 1.58}, "InZn2 (6 values)": {"r²SCAN": 1.8, "LAK": 1.93, "HSE06": 1.82}, "Zn3 (4 values)": {"r²SCAN": 1.38, "LAK": 1.5, "HSE06": 1.39}}}, "the O 1s shift of a hydroxyl's O at charge −1 (with two electrons trapped on metals), with the hole, in eV": {"values": 30, "how_many_of_those_are_of_a_form_that": {"leaves a lasting rearrangement of the film": 16, "is of a sort that in HSE06 is almost never as stable as charge +1, except in Ga-rich films with no In": 30, "is shallow in r²SCAN, and may ionise in a larger cell": 24, "lies over another that a wider search found at its site": 6, "relaxes to another structure in HSE06": 1}, "mean": {"r²SCAN": 1.06, "LAK": 1.18, "HSE06": 1.04}, "standard_deviation": {"r²SCAN": 0.44, "LAK": 0.46, "HSE06": 0.46}, "least": {"r²SCAN": 0.1, "LAK": 0.19, "HSE06": 0.04}, "most": {"r²SCAN": 1.78, "LAK": 1.93, "HSE06": 1.79}, "mean_by_the_atom's_neighbours,_or_for_a_hydroxyl's_H_by_its_O's": {"In2 (4 values)": {"r²SCAN": 0.95, "LAK": 1.1, "HSE06": 0.95}, "In2Zn (8 values)": {"r²SCAN": 1.08, "LAK": 1.21, "HSE06": 1.08}, "In3 (7 values)": {"r²SCAN": 1.33, "LAK": 1.47, "HSE06": 1.34}, "InZn2 (3 values)": {"r²SCAN": 1.04, "LAK": 1.14, "HSE06": 0.98}, "Zn3 (4 values)": {"r²SCAN": 1.32, "LAK": 1.39, "HSE06": 1.27}}}, "the O 1s shift of the most changed O within 4 Å at charge −1, with the hole, in eV": {"values": 29, "how_many_of_those_are_of_a_form_that": {"is of a sort that usually isn't the lowest at this charge": 29, "leaves a lasting rearrangement of the film": 11, "is shallow in r²SCAN, and may ionise in a larger cell": 1, "lies over another that a wider search found at its site": 1, "relaxes to another structure in HSE06": 1}, "mean": {"r²SCAN": -0.35, "LAK": -0.35, "HSE06": -0.37}, "standard_deviation": {"r²SCAN": 0.34, "LAK": 0.34, "HSE06": 0.34}, "least": {"r²SCAN": -1.09, "LAK": -1.13, "HSE06": -1.12}, "most": {"r²SCAN": 0.35, "LAK": 0.35, "HSE06": 0.35}, "mean_by_the_atom's_neighbours,_or_for_a_hydroxyl's_H_by_its_O's": {"In2Zn (4 values)": {"r²SCAN": -0.54, "LAK": -0.54, "HSE06": -0.55}, "In2Zn2 (5 values)": {"r²SCAN": -0.3, "LAK": -0.31, "HSE06": -0.32}, "In3 (6 values)": {"r²SCAN": -0.57, "LAK": -0.54, "HSE06": -0.57}, "In3Zn (3 values)": {"r²SCAN": -0.51, "LAK": -0.52, "HSE06": -0.53}, "InZn3 (7 values)": {"r²SCAN": -0.06, "LAK": -0.07, "HSE06": -0.09}}}, "the Zn 2p shift of a metal with a share of the trapped electrons at charge −1 (with two electrons trapped on metals), with the hole, in eV": {"values": 13, "how_many_of_those_are_of_a_form_that": {"leaves a lasting rearrangement of the film": 8, "is of a sort that in HSE06 is almost never as stable as charge +1, except in Ga-rich films with no In": 13, "is shallow in r²SCAN, and may ionise in a larger cell": 10, "lies over another that a wider search found at its site": 3}, "mean": {"r²SCAN": -0.04, "LAK": -0.13, "HSE06": -0.12}, "standard_deviation": {"r²SCAN": 0.22, "LAK": 0.24, "HSE06": 0.25}, "least": {"r²SCAN": -0.38, "LAK": -0.47, "HSE06": -0.47}, "most": {"r²SCAN": 0.41, "LAK": 0.35, "HSE06": 0.39}}, "the Zn 2p shift of the most changed metal within 4 Å at charge +1, with the hole, in eV": {"values": 14, "how_many_of_those_are_of_a_form_that": {"leaves a lasting rearrangement of the film": 4, "relaxes to another structure in HSE06": 1}, "mean": {"r²SCAN": 0.32, "LAK": 0.32, "HSE06": 0.33}, "standard_deviation": {"r²SCAN": 0.31, "LAK": 0.31, "HSE06": 0.33}, "least": {"r²SCAN": -0.21, "LAK": -0.2, "HSE06": -0.22}, "most": {"r²SCAN": 0.87, "LAK": 0.86, "HSE06": 0.9}}, "the Zn 2p shift of the nearest metal to an H on metal at charge −1, with the hole, in eV": {"values": 18, "how_many_of_those_are_of_a_form_that": {"is of a sort that usually isn't the lowest at this charge": 18, "leaves a lasting rearrangement of the film": 9, "is shallow in r²SCAN, and may ionise in a larger cell": 1}, "mean": {"r²SCAN": 0.03, "LAK": -0.01, "HSE06": 0.01}, "standard_deviation": {"r²SCAN": 0.26, "LAK": 0.28, "HSE06": 0.27}, "least": {"r²SCAN": -0.42, "LAK": -0.49, "HSE06": -0.45}, "most": {"r²SCAN": 0.43, "LAK": 0.4, "HSE06": 0.43}, "mean_by_the_atom's_neighbours,_or_for_a_hydroxyl's_H_by_its_O's": {"3 O and 1 H (14 values)": {"r²SCAN": 0.07, "LAK": 0.03, "HSE06": 0.05}, "4 O and 1 H (4 values)": {"r²SCAN": -0.11, "LAK": -0.16, "HSE06": -0.13}}}, "the change from the perfect film in the mean initial-state shift of the O other than a hydroxyl's within 4 Å of the defect at charge +1, in eV": {"values": 28, "how_many_of_those_are_of_a_form_that": {"leaves a lasting rearrangement of the film": 11, "relaxes to another structure in HSE06": 1, "lies over another that a wider search found at its site": 1}, "mean": {"r²SCAN": 0.07}, "standard_deviation": {"r²SCAN": 0.06}, "least": {"r²SCAN": -0.03}, "most": {"r²SCAN": 0.21}}, "the change from the perfect film in the mean initial-state shift of the O other than a hydroxyl's within 4 Å of the defect at charge −1 (with two electrons trapped on metals), in eV": {"values": 30, "how_many_of_those_are_of_a_form_that": {"leaves a lasting rearrangement of the film": 16, "is of a sort that in HSE06 is almost never as stable as charge +1, except in Ga-rich films with no In": 30, "is shallow in r²SCAN, and may ionise in a larger cell": 24, "lies over another that a wider search found at its site": 6, "relaxes to another structure in HSE06": 1}, "mean": {"r²SCAN": -0.06}, "standard_deviation": {"r²SCAN": 0.11}, "least": {"r²SCAN": -0.24}, "most": {"r²SCAN": 0.24}}, "the change from the perfect film in the mean initial-state shift of the O within 4 Å of the defect at charge −1, in eV": {"values": 29, "how_many_of_those_are_of_a_form_that": {"is of a sort that usually isn't the lowest at this charge": 29, "leaves a lasting rearrangement of the film": 11, "is shallow in r²SCAN, and may ionise in a larger cell": 1, "lies over another that a wider search found at its site": 1, "relaxes to another structure in HSE06": 1}, "mean": {"r²SCAN": -0.09}, "standard_deviation": {"r²SCAN": 0.09}, "least": {"r²SCAN": -0.2}, "most": {"r²SCAN": 0.11}}, "the change from the perfect film in the number of the cell's O other than a hydroxyl's with an initial-state shift of over +0.8 eV at charge +1": {"values": 28, "how_many_of_those_are_of_a_form_that": {"leaves a lasting rearrangement of the film": 11, "relaxes to another structure in HSE06": 1, "lies over another that a wider search found at its site": 1}, "mean": {"r²SCAN": 0.04}, "standard_deviation": {"r²SCAN": 0.43}, "least": {"r²SCAN": -1.0}, "most": {"r²SCAN": 1.0}}, "the change from the perfect film in the number of the cell's O other than a hydroxyl's with an initial-state shift of over +0.8 eV at charge −1 (with two electrons trapped on metals)": {"values": 30, "how_many_of_those_are_of_a_form_that": {"leaves a lasting rearrangement of the film": 16, "is of a sort that in HSE06 is almost never as stable as charge +1, except in Ga-rich films with no In": 30, "is shallow in r²SCAN, and may ionise in a larger cell": 24, "lies over another that a wider search found at its site": 6, "relaxes to another structure in HSE06": 1}, "mean": {"r²SCAN": 0.0}, "standard_deviation": {"r²SCAN": 0.37}, "least": {"r²SCAN": -1.0}, "most": {"r²SCAN": 1.0}}, "the change from the perfect film in the number of the cell's O with an initial-state shift of over +0.8 eV at charge −1": {"values": 29, "how_many_of_those_are_of_a_form_that": {"is of a sort that usually isn't the lowest at this charge": 29, "leaves a lasting rearrangement of the film": 11, "is shallow in r²SCAN, and may ionise in a larger cell": 1, "lies over another that a wider search found at its site": 1, "relaxes to another structure in HSE06": 1}, "mean": {"r²SCAN": -0.03}, "standard_deviation": {"r²SCAN": 0.33}, "least": {"r²SCAN": -1.0}, "most": {"r²SCAN": 1.0}}}